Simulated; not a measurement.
{"formula": "ZnN4H8Te", "space_group": "P2_1", "property": "refractive index and optical absorption", "method": {"name": "r²SCAN+rVV10 by independent particles, moved to HSE06's gap, without excitons, local fields, phonons or spin–orbit coupling", "program": "dft", "known_error": "In our tests on 54 crystals with direct gaps over 1.2 eV, it missed the refractive index measured below the gap by 3% on average, while Abbe numbers were about a quarter too high, and absorption near the edge was often only half the measured."}, "notes": ["Local fields would lower the index and the absorption most for light polarised perpendicular to its chains. If p, d or f levels of Te form a band edge, spin–orbit coupling mixes them, which can brighten a weak or forbidden transition, though not one that parity forbids, and can shrink the spread between polarisations.", "The remaining notes are on the crystal's structure and ground state.", "The gap in r²SCAN+rVV10 is typically 20 to 30% too narrow, by our tests."], "caution": "Some of these results are doubtful; see the notes after them.", "values": {"refractive_index_at_long_wavelengths": 1.97, "electronic_permittivity": 3.88, "refractive_index_at_589_nm": 2.04, "refractive_index_at_589_nm_by_polarisation": {"along b": 1.98, "perpendicular to the ab plane": 2.02, "along a": 2.12}, "birefringence_at_long_wavelengths": 0.116, "birefringence_at_589_nm": 0.137, "abbe_number": 19, "onset_of_direct_absorption_at_1_per_μm_eV": 4.27, "onset_above_band_gap_eV": 0.2, "onset_of_direct_absorption_at_10_per_μm_eV": 4.56, "direct_absorption_at_589_nm_per_μm": 0, "efficiency_of_an_ideal_solar_cell_0.5_μm_thick_by_direct_absorption_percent": 0.0}, "structure": {"cell": {"a": 7.144, "b": 11.327, "c": 7.298, "beta": 101.58}, "sites": [["Zn", "2a", 0.063, 0, 0.1004], ["Zn", "2a", 0.4079, 0.4274, 0.6722], ["N", "2a", 0.1104, 0.5709, 0.4259], ["N", "2a", 0.1547, 0.1731, 0.075], ["N", "2a", 0.1618, 0.9413, 0.8679], ["N", "2a", 0.1688, 0.815, 0.8536], ["N", "2a", 0.2438, 0.2834, 0.5627], ["N", "2a", 0.2878, 0.1816, 0.6839], ["N", "2a", 0.3134, 0.5519, 0.4639], ["N", "2a", 0.3301, 0.211, 0.1972], ["H", "2a", 0.0481, 0.2274, 0.1036], ["H", "2a", 0.0691, 0.9731, 0.7516], ["H", "2a", 0.0694, 0.5701, 0.5521], ["H", "2a", 0.0853, 0.6541, 0.3714], ["H", "2a", 0.1022, 0.3022, 0.5527], ["H", "2a", 0.1652, 0.1873, 0.9382], ["H", "2a", 0.268, 0.2628, 0.431], ["H", "2a", 0.2369, 0.7935, 0.7478], ["H", "2a", 0.2503, 0.7845, 0.9755], ["H", "2a", 0.2774, 0.1073, 0.6023], ["H", "2a", 0.294, 0.9767, 0.8685], ["H", "2a", 0.3474, 0.5243, 0.3408], ["H", "2a", 0.3677, 0.2902, 0.146], ["H", "2a", 0.3835, 0.6304, 0.4963], ["H", "2a", 0.4281, 0.1883, 0.7482], ["H", "2a", 0.433, 0.1518, 0.1796], ["Te", "2a", 0.2525, 0.8809, 0.3772], ["Te", "2a", 0.3103, 0.5063, 0.9701]], "relaxed_in": "r²SCAN+rVV10", "starting_structure": "a measured one from the Crystallography Open Database"}, "ground_state": {"method": "r²SCAN+rVV10", "program": "dft", "energy_above_hull_meV_per_atom": 157, "magnetic_order": "none"}, "notes_on_the_results": {"notes": ["Every transition is moved up by 0.61 eV, which makes the least direct gap 4.10 eV, as in HSE06. The band gap in HSE06 is 4.07 eV, and without phonons nothing is absorbed between the two.", "The transition across r²SCAN+rVV10's least direct gap, at Γ, is weak: its Kane energy 2|p|²/m is 0.39 eV, as a mean over polarisations. The first transition at that point whose mean Kane energy is 1 eV or more lies 0.20 eV higher.", "Some polarisation reaches 1 per μm at 4.13 eV, and at 4.34 eV all of them do, a spread of 0.21 eV. The first polarisation lies at 3° from c and the last at 22° from a, 53° apart.", "Up to 11 eV, the mean ε₂, smoothed by 0.1 eV, has peaks of 6.1 at 5.4 eV and 5.9 at 6.3 eV.", "Spin–orbit coupling, which is left out, narrows the least direct gap by 0.07 eV, and may move the onsets by as much.", "The onsets share the error of HSE06's gap. In our tests on crystals other than halides to which it gave 4 to 6 eV, HSE06 missed 14 measured band gaps by 0.4 eV on average, nearly always too narrow, and 28 edges of absorption by as much, either way.", "The remaining notes are on the crystal's structure and ground state.", "Learned potentials relaxed some other structures of this formula and put them higher, and DFT didn't calculate them, so one may still be lower."]}, "run_times": {"this_property": ["HSE06 single point with band energies (56 atoms, 8 k-points, bands at 5 k-points): 41 s on 16 vCPUs (AMD EPYC).", "r²SCAN+rVV10 single point with independent-particle optics (56 atoms, 36 k-points, 18-point k-mesh for the optics, 250 bands, k·p interpolation between the k-points): 60 s on 16 vCPUs (AMD EPYC).", "r²SCAN+rVV10 single point with independent-particle optics (56 atoms, 36 k-points, 1 k-point for the optics, 80 empty bands): 47 s on 16 vCPUs (AMD EPYC).", "Together these used 39 vCPU-minutes."]}}